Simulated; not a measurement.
{"formula": "Cr2AlC", "space_group": "P6_3/mmc", "property": "dilute substitutional solute", "of": {"solute": "N", "on_the_site_of": "C"}, "method": {"name": "r²SCAN supercell, relaxed in a fixed cell and corrected for its strain", "program": "dft", "known_error": "In pure non-magnetic metals, plain r²SCAN missed 22 measured heats of solution by 0.13 eV on average and up to 0.5, 32 changes of volume by 0.6 Å³ and up to 3.8, with transition metals' the worst, and 18 bindings with a vacancy by 0.07 eV and up to 0.2, and all three heats at saturation were 0.3 to 0.7 eV too high; no compound was checked; no magnet was checked in this functional."}, "notes": ["One atom of N took the place of one of C in an antiferromagnetic supercell of 96 atoms that repeats every 9.9 Å, and the atoms were relaxed in the fixed cell.", "No site between the atoms was calculated. Each relaxation kept its starting symmetry, so a lower form with less would have been missed. Zero-point motion and the entropy of vibrations are left out.", "The remaining notes are on the crystal's structure and ground state.", "r²SCAN can give a metal moments that are too large, or that the real one lacks, and can choose the wrong order."], "caution": "The crystal's structure or ground state is in some doubt; see the notes after the results.", "values": {"replaces": "C", "heat_of_solution_from_its_element_eV": -1.26, "chemical_potential_of_the_replaced_atom_for_that_heat_from_its_element_eV": -0.06, "heat_of_solution_at_saturation_eV": 1.54, "change_of_volume_Å3_per_solute_atom": 0.3}, "structure": {"cell": {"a": 2.852, "c": 12.795}, "sites": [["Cr", "4f", "1/3", "2/3", 0.5857], ["Al", "2c", "1/3", "2/3", 0.25], ["C", "2a", 0, 0, 0]], "relaxed_in": "r²SCAN", "starting_structure": "a calculated one from the Materials Project"}, "ground_state": {"method": "r²SCAN", "program": "dft", "energy_above_hull_meV_per_atom": 0, "magnetic_order": "antiferromagnetic"}, "notes_on_the_results": {"notes": ["Its heat of solution on C is −1.26 eV, counted from N₂ molecules, so dissolving it gives off heat. That is for the growth of the host that favours the solute most, with a chemical potential, counted from the element at 0 K, of −0.06 eV for C, in equilibrium with elemental Cr and solid CrAl (structure by analogy). At saturation the heat on C is 1.54 eV, with chemical potentials, counted from the elements at 0 K, of −2.75 eV for N and −0.01 eV for C, in equilibrium with elemental Cr and solid AlN from the Materials Project. The higher that is, the less dissolves there. The other elements' sites weren't calculated, and may be cheaper.", "Relaxing moves the nearest atoms: 6 Cr by under 0.01 Å on average. By the cell's stress and the host's bulk modulus, each atom of N would swell the crystal by 0.3 Å³, or 3% of a mean atom's volume. The N itself has next to no moment. The cell has a net moment of 0.27 μB.", "The remaining notes are on the crystal's structure and ground state.", "In its magnetic order, a distortion strains the crystal by up to 0.2% and shifts atoms by up to 0.04 Å, which is averaged out in the structure that is given."]}, "run_times": {"this_property": ["Choice of a supercell: 2 s on 16 vCPUs (Intel Xeon).", "r²SCAN single point, 4 runs (spin-polarised): from 21 s (16 atoms, 864 k-points) to 5.5 min (96 atoms, 144 k-points) on 16 vCPUs (AMD EPYC), summing to 6.7 min.", "r²SCAN relaxation in a fixed cell, 2 runs (96 atoms, 16 k-points, spin-polarised, 5 steps): 93 s to 2.0 min each on 16 vCPUs (AMD EPYC).", "Together these used 2.7 vCPU-hours.", "Its runs, timed or not, include those on the perfect crystal, but not any shared ones behind its elements' energies and its competing phases."]}}